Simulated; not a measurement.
{"formula": "Ba3NiTa2O9", "space_group": "P-3m1", "property": "lattice thermal conductivity", "of": {"temperature_K": 300}, "method": {"name": "the phonons' Boltzmann equation with three-phonon, four-phonon and isotope scattering but none by spins, and wave-like tunnelling between branches, on forces from r²SCAN+U", "program": "The DFT code, phono3py 4.13 and FourPhonon 1.3, with our own scripts for the force constants", "known_error": "In our test of r²SCAN near 300 K on 44 crystals that are bonded in three dimensions, it lay typically 13% above single crystals' measured values and 50% above polycrystals', and one in ten was off by a factor of 2. None of those was a metal or a magnet, or held hydrogen."}, "notes": ["The conductivity is a mean over directions, for the perfect lattice as it is at 0 K, whether or not that survives to this temperature.", "The force constants were fitted to the forces in 44 randomly displaced supercells, with Born charges found by perturbation theory with PBEsol+U, on the crystal as relaxed in that, with a U of 6.2 eV on Ni.", "The strongest bonds set the cubic forces' share, which says little of a loosely held atom.", "The carriers' medians are weighted by the heat that each mode carries, and that of the free path needn't be the product of the other two. These medians follow whichever modes still carry the heat, so more scattering can raise them.", "Branches are counted from the lowest at each wavevector.", "The phonons' mesh has 567 wavevectors, and a listed mode's share of the heat is that of all its equivalent wavevectors together. The modes nearest Γ also stand for the longer waves that the mesh misses, so their shares, and those of the lowest frequencies, depend on the mesh.", "Tunnelling between branches is in the conductivity, and is left out of the shares of the heat and of the medians.", "The grains' walls are taken to scatter every phonon. The values by axis within one grain have the bulk crystal's tunnelling.", "An element's sites are numbered in the order in which the structure lists them.", "The heat capacity and the diffusivity too are the vibrations' alone.", "Wavevectors q are in the reciprocal axes of the conventional cell.", "The values leave out spin–orbit coupling.", "The remaining notes are on the crystal's structure and ground state.", "In our tests on oxides of divalent Mn or Ni, the gap in r²SCAN with a U was mostly too narrow, by up to 1.8 eV.", "r²SCAN+U can choose the wrong magnetic order, or give one to a crystal that really has none."], "values": {"conductivity_W_per_m_K": 6.1, "conductivity_by_axis_W_per_m_K": {"a": 6.4, "b": 6.4, "c": 5.3}, "isotopically_pure_conductivity_W_per_m_K": 6.1, "conductivity_in_100_nm_grains_W_per_m_K": 4.3, "conductivity_by_axis_within_one_100_nm_grain_W_per_m_K": {"a": 4.6, "b": 4.6, "c": 3.7}, "frequency_below_which_heat_is_carried_in_100_nm_grains_cm-1": {"50%": 101, "90%": 334}, "percent_of_heat_by_the_lowest_three_branches_in_100_nm_grains": 47, "lattice_thermal_diffusivity_mm2_per_s": 2.4, "isochoric_heat_capacity_MJ_per_m3_K": 2.48, "heat_carriers": {"median_free_path_nm": 26, "median_speed_km_per_s": 2.7, "median_lifetime_ps": 10, "percent_of_heat_capacity_that_carries_half_the_heat": 1.1}, "frequency_below_which_heat_is_carried_cm-1": {"50%": 70, "90%": 307}, "percent_of_heat_by_frequency_cm-1": {"0 to 50": 35, "50 to 100": 29, "100 to 150": 12, "150 to 200": 6, "200 to 250": 4, "250 to 300": 4, "300 to 350": 5, "350 to 400": 4, "over 400": 2}, "percent_of_heat_by_branch": {"1": 15, "2": 21, "3": 25, "4": 1, "5": 1, "6": 1, "7 to 45": 35}, "modes_that_carry_the_most_heat": [{"branch": 3, "at": "q = (1/9, 0, 0)", "equivalent_wavevectors": 6, "frequency_cm-1": 43, "speed_km_per_s": 5.7, "lifetime_ps": 38, "percent_of_heat": 8.5}, {"branch": 3, "at": "q = (0, 0, 1/7)", "equivalent_wavevectors": 2, "frequency_cm-1": 40, "speed_km_per_s": 5.8, "lifetime_ps": 48, "percent_of_heat": 3.7}, {"branch": 2, "at": "q = (1/9, 0, 0)", "equivalent_wavevectors": 6, "frequency_cm-1": 24, "speed_km_per_s": 3.2, "lifetime_ps": 52, "percent_of_heat": 3.6}, {"branch": 3, "at": "q = (1/9, 0, 1/7)", "equivalent_wavevectors": 6, "frequency_cm-1": 57, "speed_km_per_s": 5.4, "lifetime_ps": 19, "percent_of_heat": 3.2}, {"branch": 2, "at": "q = (0, 1/9, 1/7)", "equivalent_wavevectors": 6, "frequency_cm-1": 34, "speed_km_per_s": 3.2, "lifetime_ps": 44, "percent_of_heat": 2.6}, {"branch": 2, "at": "q = (1/9, 0, 1/7)", "equivalent_wavevectors": 6, "frequency_cm-1": 34, "speed_km_per_s": 3.2, "lifetime_ps": 37, "percent_of_heat": 2.3}, {"branch": 1, "at": "q = (0, 1/9, 1/7)", "equivalent_wavevectors": 6, "frequency_cm-1": 34, "speed_km_per_s": 3.1, "lifetime_ps": 38, "percent_of_heat": 2.2}, {"branch": 3, "at": "q = (0, 1/9, 1/7)", "equivalent_wavevectors": 6, "frequency_cm-1": 55, "speed_km_per_s": 5.2, "lifetime_ps": 14, "percent_of_heat": 2.2}], "heat_capacity_weighted_anharmonic_linewidth_percent_of_frequency": 1.6, "cubic_forces_at_classical_thermal_displacements_percent_of_harmonic": 14, "four_phonon_percent_of_heat_carrying_phonons_scattering": 6, "tunnelling_percent_of_conductivity": 6}, "structure": {"cell": {"a": 5.764, "c": 7.091}, "sites": [["Ba", "1a", 0, 0, 0], ["Ba", "2d", "1/3", "2/3", 0.3387], ["Ni", "1b", 0, 0, 0.5], ["Ta", "2d", "1/3", "2/3", 0.8233], ["O", "3e", 0.5, 0, 0], ["O", "6i", 0.1715, 0.8285, 0.6751]], "relaxed_in": "r²SCAN+U (U = 2.4 eV on Ni)", "starting_structure": "a measured one from the Crystallography Open Database"}, "ground_state": {"method": "r²SCAN+U", "program": "dft", "energy_above_hull_meV_per_atom": 0, "magnetic_order": "antiferromagnetic"}, "notes_on_the_results": {"notes": ["The forces are those of the antiferromagnetic state that was calculated, at 0 K. Its spins then have less symmetry than the crystal, so the fit averages the force constants over their domains, and misses the harmonic forces by 0.5%. Heat that the spins carry is left out, and so is their scattering of phonons. That scattering would lower the lattice's part, above all where the spins are disordered. In our test at 300 K, MnF₂, MnO and MnTe, and NiO and Fe₂O₃ with a U, came out at 0.7 to 1.4 times their measured conductivities, but Cr₂O₃ at 3.4 times.", "The conductivity would be 6% higher without four-phonon scattering, and unchanged in the relaxation-time approximation.", "Our own correction for the longest sound waves, which phono3py's mesh samples poorly, gives 13% of the conductivity.", "Tunnelling isn't calculated again for the mean values without four-phonon scattering, with one isotope of each element and in grains, but is held at 0.38 W/(m K).", "By the fitted force constants, the lowest optical mode at Γ is 100 cm⁻¹, moving the atoms mostly along c, with 90% of its kinetic energy on Ba (77% on Ba1 and 13% on Ba2); and the lowest mode of the waves that double the cell, at A, is 56 cm⁻¹, moving the atoms mostly perpendicular to c, with 47% of its kinetic energy on Ba (26% on Ba1 and 21% on Ba2) and 43% on Ta.", "A separate calculation of its harmonic spectrum, by frozen waves, found no imaginary mode at its own wavevectors."]}, "run_times": {"this_property": ["Drawing of randomly displaced supercells: 2 s on 4 vCPUs (Intel Xeon).", "r²SCAN+U single point, 48 runs (spin-polarised): from 24 s (150 atoms, 1 k-point) to 2.3 min (150 atoms, 6 k-points) on 16 vCPUs, summing to 46 min.", "PBEsol+U single point (30 atoms, 24 k-points, spin-polarised): 14 s on 4 vCPUs (AMD EPYC).", "PBEsol+U single point (30 atoms, 96 k-points, spin-polarised): 26 s on 16 vCPUs (AMD EPYC).", "PBEsol+U relaxation (30 atoms, 24 k-points, spin-polarised, 5 steps): 12 s on 16 vCPUs (AMD EPYC).", "PBEsol+U single point with band energies, 3 runs (30 atoms, 96 k-points, spin-polarised): from 25 s (bands at 10 k-points) to 35 s (bands at 27 k-points) on 16 vCPUs (AMD EPYC), summing to 89 s.", "PBEsol+U DFPT permittivity and Born charges with their ground state (30 atoms, 24 k-points, 160-point k-mesh for the field's response in a reduced basis, spin-polarised): 7.6 min on 32 vCPUs (AMD EPYC).", "phono3py and FourPhonon, phonon Boltzmann transport with three-phonon scattering and randomly sampled four-phonon processes, after a fit of force constants to given forces (15 atoms, 567 three-phonon q-points): 4.2 min on 16 vCPUs (AMD EPYC).", "Together these used 18 vCPU-hours."]}}